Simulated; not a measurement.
{"formula": "Ti3Pd4", "space_group": "R-3", "property": "electric field gradients and quadrupole couplings", "method": {"name": "r²SCAN", "program": "our DFT code", "known_error": "In our tests on 74 crystals, 83 quadrupole couplings of various elements lay typically 10% from the measured ones, and within 25% four times in five, though small ones can be far off."}, "notes": ["The gradients are for atoms at rest. Vzz is the tensor's principal value of largest size. A coupling is the size of eQVzz/h, for the isotope's tabulated quadrupole moment Q (Stone, IAEA, INDC(NDS)-0833, 2021). A site's number counts its element's sites in the structure's order."], "caution": "Some of these results are doubtful; see the notes after them.", "structure": {"cell": {"a": 11.82, "c": 5.393}, "sites": [["Ti", "18f", 0.0451, 0.2217, 0.2124], ["Pd", "3a", 0, 0, 0], ["Pd", "3b", 0, 0, 0.5], ["Pd", "18f", 0.0524, 0.2628, 0.6991]], "relaxed_in": "r²SCAN", "starting_structure": "a calculated one from the Alexandria database"}, "values": {"sites": {"Ti": {"Vzz_1e21_V_per_m2": -1.69, "asymmetry": 0.12, "Vzz_axis": "towards a neighbouring Pd", "isotope": "49Ti", "quadrupole_coupling_size_MHz": 10.1, "highest_NQR_line_MHz": 2.17}, "Pd1": {"Vzz_1e21_V_per_m2": -10.1, "asymmetry": 0.0, "isotope": "105Pd", "quadrupole_coupling_size_MHz": 161, "highest_NQR_line_MHz": 48.2}, "Pd2": {"Vzz_1e21_V_per_m2": -7.14, "asymmetry": 0.0, "isotope": "105Pd", "quadrupole_coupling_size_MHz": 114, "highest_NQR_line_MHz": 34.2}, "Pd3": {"Vzz_1e21_V_per_m2": 5.37, "asymmetry": 0.28, "isotope": "105Pd", "quadrupole_coupling_size_MHz": 85.8, "highest_NQR_line_MHz": 25.4}}}, "ground_state": {"method": "r²SCAN", "program": "our DFT code", "energy_above_hull_meV_per_atom": 42, "magnetic_order": "none"}, "notes_on_the_results": {"notes": ["Among the atoms of Ti, Vzz lies along 3 different directions.", "The gradient at Pd1, Pd2 and Pd3 is what is left of large parts that cancel. In our repeats of gradients over 0.3 × 10²¹ V/m² that passed our other checks, our DFT code's and VASP's sizes differed by over a quarter at 3 of 36 sites of Pd and 12 of 55 of Pt.", "At Pd1, Pd2 and Pd3, a coarser mesh of k-points may change the gradient by up to a quarter, or by 0.04 × 10²¹ V/m² where it is small."]}, "run_times": {"this_property": ["Our DFT code, r²SCAN single point with electric field gradients, 2 runs (14 atoms): 13 s (490 k-points) and 28 s (1,080 k-points) on 16 vCPUs (Intel Xeon)."]}}